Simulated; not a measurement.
{"formula": "Ce2O3", "space_group": "Ia-3", "property": "dielectric response", "method": {"name": "r²SCAN+U (U = 1 eV on Ce) finite displacements for the vibrations and the Born charges, by forces and Berry phases, and HSE06 perturbation theory for the electronic permittivity, at 0 K, in its magnetic order", "program": "dft", "known_error": "In our tests of this method on magnetic insulators in which HSE06 gave a value, most of them with a U, the electronic permittivity was typically 5% from the measured one (12 crystals, whose mean errors reached 10%), and the static one typically 7% (15, many measured at room temperature, whose mean errors reached 21%)."}, "notes": ["Perturbation theory here doesn't take r²SCAN with spin, so the electronic permittivity is HSE06's, on the same structure.", "The indices and the reflectance, at normal incidence, hold well below the gap and above the vibrations, and the polarisability is by Clausius and Mossotti's relation.", "Tensors have x along a and y in the plane of a and b, and a Born tensor is that of the atom at its site's listed position, with a row for each direction of the field. An element's sites are numbered in the structure's order.", "The listed frequencies are harmonic, at Γ and transverse, with each degenerate set given once. Stability away from Γ wasn't calculated.", "The remaining notes are on the crystal's structure and ground state.", "In our tests on UO₂, CeO₂ and CeF₃, the gap in r²SCAN+U was about 1 to 3 eV too narrow (against the measured gaps in Chen and Kaltsoyannis, J. Phys. Chem. C 126, 11426, 2022; Lukens et al., Chemical Science, 2023; and Itoh et al., Journal of Luminescence, 2009).", "r²SCAN+U can choose the wrong magnetic order, or give one to a crystal that really has none."], "caution": "Some of these results are doubtful; see the notes after them.", "values": {"static_permittivity": 16.8, "electronic_permittivity": 3.88, "ionic_permittivity": 12.9, "refractive_index": 1.97, "principal_refractive_indices": [1.969, 1.969, 1.969], "birefringence": 0.0, "reflectance_below_the_gap": 0.107, "electronic_polarisability_Å3_per_formula_unit": 10.3, "static_permittivity_tensor": [[16.8, 0, 0], [0, 16.8, 0], [0, 0, 16.8]], "electronic_permittivity_tensor": [[3.88, 0, 0], [0, 3.88, 0], [0, 0, 3.88]], "born_charges_e": [{"site": "Ce1", "mean": 4.02, "tensor": [[4.02, -0.56, -0.5], [-0.5, 4.02, -0.56], [-0.56, -0.5, 4.02]]}, {"site": "Ce2", "mean": 3.82, "tensor": [[3.76, 0, 0], [0, 3.81, 0.54], [0, 0.53, 3.89]]}, {"site": "O", "mean": -2.58, "tensor": [[-2.47, 0.03, 0.24], [0.02, -2.47, -0.19], [0.24, -0.23, -2.8]]}], "infrared_active_frequencies_cm-1": [82, 105, 122, 126, 141, 172, 216, 228, 246, 255, 278, 285, 326, 356, 372, 485], "permittivity_that_each_adds": [0.07, 0.04, 0.0, 0.2, 0.02, 0.04, 0.23, 5.05, 2.55, 0.37, 0.05, 3.97, 0.17, 0.05, 0.02, 0.06], "other_optical_frequencies_cm-1": [78, 90, 92, 94, 114, 126, 144, 162, 170, 176, 177, 247, 252, 255, 267, 271, 284, 290, 301, 302, 310, 317, 329, 341, 349, 365, 448, 463, 495, 504, 510, 511], "highest_polar_longitudinal_frequency_cm-1": 540}, "measured": ["Measured on Ce2O3 (P-3m1): highest zone-centre phonon 409 cm⁻¹ (powder, Raman spectroscopy).", "Measured on Ce2O3 (P-3m1): refractive index 1.95.", "Measured on Ce2O3 (phase not stated): static permittivity 12 (film, evaporated, high dielectric loss)."], "structure": {"cell": {"a": 11.23}, "sites": [["Ce", "8a", 0, 0, 0], ["Ce", "24d", 0.279, 0, 0.25], ["O", "48e", 0.101, 0.1394, 0.6292]], "relaxed_in": "r²SCAN+U (U = 1 eV on Ce)", "starting_structure": "a calculated one from the Materials Project"}, "ground_state": {"method": "r²SCAN+U", "program": "dft", "energy_above_hull_meV_per_atom": 0, "magnetic_order": "ferromagnetic", "kind_of_order_is_decided_in_this_method": false}, "notes_on_the_results": {"notes": ["Of the 12.9 that the ions add to the mean permittivity, 5.05 comes from the vibration at 228 cm⁻¹ (kinetic energy 87% O and 13% Ce), 3.97 from that at 285 cm⁻¹ (91% O) and 2.55 from that at 246 cm⁻¹ (88% O and 12% Ce). The lowest vibration that adds 0.1 or more is at 126 cm⁻¹ (99% Ce), and adds 0.20. The polar vibrations' mean frequency, weighted by what each adds and taken over inverse squares, is 241 cm⁻¹.", "The lowest optical vibration's kinetic energy is 95% Ce, and the highest one's 97% O.", "Where the gap without exact exchange is narrow or closed, as it is here, HSE06's electronic permittivity can be far off.", "The structure's symmetry forbids piezoelectricity.", "A comparison in PBEsol, with a U of 4 eV on Ce, on the crystal relaxed again, gave no result. The electrons, or their response, did not reach self-consistency. That relaxation, and any run in PBEsol with phonons or Berry phases, count in this record's times, but not in its values.", "The remaining notes are on the crystal's structure and ground state.", "The magnetic order is undecided, since the lowest states are too close to rank with confidence.", "The electrons with a U may settle in several states, and the search for others didn't end, so a lower one may have been missed."]}, "run_times": {"this_property": ["r²SCAN+U finite-difference Γ-point phonons with their ground state (40 atoms, 4×4×4 k-mesh, spin-polarised): 2.4 h on 16 vCPUs (Intel Xeon).", "r²SCAN+U single point with Berry-phase polarisation, 11 runs (40 atoms, 4×4×4 k-mesh, spin-polarised): 5.3 to 37 min each on 16 vCPUs (Intel Xeon), summing to 4.9 h.", "HSE06 single point (40 atoms, 3×3×3 k-mesh, spin-polarised): 38 min on 16 vCPUs (Intel Xeon).", "HSE06 DFPT permittivity and Born charges with their ground state (40 atoms, 3×3×3 k-mesh, spin-polarised): 2.6 h on 32 vCPUs (Intel Xeon).", "PBEsol+U single point, with its SCF unconverged (40 atoms, 3×3×3 k-mesh, spin-polarised): 7.8 min on 4 vCPUs (Intel Xeon).", "PBEsol+U single point, 2 runs (40 atoms, spin-polarised): 84 s (4×4×4 k-mesh) and 4.8 min (3×3×3 k-mesh) on 16 vCPUs (Intel Xeon).", "PBEsol+U single point (40 atoms, 3×3×3 k-mesh, spin-polarised): 2.5 min on 4 vCPUs (Intel Xeon).", "PBEsol+U search for the lowest filling of the orbitals (40 atoms, 2×2×2 k-mesh, spin-polarised, light settings): 8.7 min on 16 vCPUs (Intel Xeon).", "PBEsol+U relaxation (40 atoms, 3×3×3 k-mesh, spin-polarised, 6 steps): 3.7 min on 16 vCPUs (Intel Xeon).", "PBEsol+U single point with band energies, 2 runs (40 atoms, 4×4×4 k-mesh, spin-polarised): 1.9 min (bands at 9 k-points) and 2.4 min (bands at 26 k-points) on 16 vCPUs (Intel Xeon).", "PBEsol+U DFPT Γ-point phonons, permittivity and Born charges with their ground state, with its SCF unconverged, 2 runs (40 atoms, 3×3×3 k-mesh, spin-polarised): 1.9 to 2.4 h each on 16 vCPUs (Intel Xeon).", "Together these used 287 vCPU-hours."]}}